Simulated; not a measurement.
{"series": "XPS lines: Interstitials at interface 2, in a stack of orthorhombic Hf₀.₅Zr₀.₅O₂ between W(001) electrodes with 6.0 more O per nm², by the element", "what_changes": "the element. The atom with the hole differs too, as each member says", "about": "These values are gathered from the members' own records, and the series may have further members that aren't given here. A pair of members is compared in the methods that have both. The methods disagree on it if two put it in opposite orders, each by more than any stated margin, and it's otherwise too close to tell if one is within that margin. Signs are counted likewise. A percentage is null where the mean size is within the margin. Agreement between methods doesn't show that they're right.", "quantities": [{"quantity": "the change that the defect makes in an atom's O 1s binding energy, in eV", "methods_and_checks": ["XPS binding energies by ΔSCF in VASP 6.6.1, with plane waves to 420 eV and PAW potentials, in the meta-GGA r²SCAN, the meta-GGA LAK and the GGA PBEsol, each self-consistent. A binding energy is the total energy with one core electron taken from one atom, less the ground state's, with the atoms held. The valence electrons relax about the hole. The hole is spherical and has no spin, and the other core electrons are frozen, so there are no multiplets, spin–orbit splittings, satellites or widths. The structures were relaxed beforehand in our DFT code's r²SCAN. The runs have the one k-point (¼, ¼, 0), 0.2 eV of Gaussian smearing and no spin. The electron goes to the Fermi level, so the cell stays neutral. The hole's periodic images are removed by this study's own model of a Gaussian charge between grounded plates, with the oxide's calculated optical permittivity. The metal's electrons screen the hole, partly on its own atom, whose gain is counted in the bands within about 1 eV of the Fermi level. Holes are made only in the metal and within about 5.5 Å of it, since in so small a cell a further one and its images can pull the oxide's conduction band down to the Fermi level. The defect has the lowest form that a search found near its site, from starts that were built by rule or proposed by learned potentials. It's named as it was built, and its bonds show what it became. Only a few of the added and near atoms have a hole. Most near ones were picked for a bond to an added atom or for the largest change of their potential in our DFT code, so they aren't typical. The Fermi level sets its charge. Its own images are removed by that model too, with the static permittivity and a charge that is fitted to the far atoms' levels. Each binding energy is calculated as a difference from the same line in a gas, and put on an absolute scale by the measured O 1s at 539.9 eV in H₂O (as given in Huang, J. Chem. Theory Comput., 20, 7990, 2024). A shift uses no measured value. Against measurements, this study's HSE06 values (r²SCAN's at metals) were off on average by 0.32 eV (28.4%) in 55 shifts of atoms at interfaces or defects (with the right sign in 50 of the 51 of 0.3 eV or more), 0.33 eV (12.1%) in 16 shifts between layers (with the right sign in 16 of the 16 of 0.3 eV or more) and 0.42 eV (42% of a typical shift of 1 eV) in 38 lines counted from another element's or from a metal's Fermi level. Our marks are 25% with nine right signs in ten for each of the first two groups, and 0.5 eV for the third. By those, the first misses. Without GeO₂'s values, whose miss led us to change Ge's PAW file, the first group was 0.29 eV (26.6%) off, and the first misses. 49 more measured values have no calculated one. A measured peak's assignment to a bonding is itself often inferred, and some were measured on another shell, as Ga's and Ge's 3d. Of the shifts in the first two groups, O's 12 were 0.50 eV (32.1%) off. As a test of the frozen core, HSE06's shifts between gas molecules were set against all-electron ΔSCF in PySCF: O 1s was, on average over 15 shifts, 0.02 eV (1%) off. Each value is one atom's, in one small model, and atoms of one bonding differ by a few tenths of an eV in a glass. The core is frozen but for the hole."], "members": [{"member": "interstitial H, 0.9 Å outside the electrode's outer plane at interface 2: O255, 2.4 Å from the defect's centre, with bonds to two Hf and two W", "r²SCAN": -0.08, "LAK": -0.11, "PBEsol": -0.04}, {"member": "interstitial O, in the electrode's outer plane at interface 2: O251, 2.5 Å from the defect's centre, with bonds to two Hf and one W", "r²SCAN": -0.06, "LAK": -0.06, "PBEsol": -0.06}], "agreement": {"margin": 0.1, "all methods": {"on_each_member's_sign": {"agree": 0, "disagree": 0, "too_close_to_tell": 2}, "on_each_pair's_order": {"agree": 0, "disagree": 0, "too_close_to_tell": 1}}, "LAK against r²SCAN": {"on_each_member's_sign": {"agree": 0, "disagree": 0, "too_close_to_tell": 2}, "on_each_pair's_order": {"agree": 0, "disagree": 0, "too_close_to_tell": 1}, "mean_difference": -0.015, "mean_absolute_difference_as_percent_of_the_mean_size": null, "mean_absolute_difference_in_changes_between_members_as_percent_of_their_mean_size": null}, "PBEsol against r²SCAN": {"on_each_member's_sign": {"agree": 0, "disagree": 0, "too_close_to_tell": 2}, "on_each_pair's_order": {"agree": 0, "disagree": 0, "too_close_to_tell": 1}, "mean_difference": 0.02, "mean_absolute_difference_as_percent_of_the_mean_size": null, "mean_absolute_difference_in_changes_between_members_as_percent_of_their_mean_size": null}}}, {"quantity": "the change that the defect makes in an atom's W 4f binding energy, in eV", "methods_and_checks": ["XPS binding energies by ΔSCF in VASP 6.6.1, with plane waves to 420 eV and PAW potentials, in the meta-GGA r²SCAN, the meta-GGA LAK and the GGA PBEsol, each self-consistent. A binding energy is the total energy with one core electron taken from one atom, less the ground state's, with the atoms held. The valence electrons relax about the hole. The hole is spherical and has no spin, and the other core electrons are frozen, so there are no multiplets, spin–orbit splittings, satellites or widths. The structures were relaxed beforehand in our DFT code's r²SCAN. The runs have the one k-point (¼, ¼, 0), 0.2 eV of Gaussian smearing and no spin. The electron goes to the Fermi level, so the cell stays neutral. The hole's periodic images are removed by this study's own model of a Gaussian charge between grounded plates, with the oxide's calculated optical permittivity. The metal's electrons screen the hole, partly on its own atom, whose gain is counted in the bands within about 1 eV of the Fermi level. Holes are made only in the metal and within about 5.5 Å of it, since in so small a cell a further one and its images can pull the oxide's conduction band down to the Fermi level. The defect has the lowest form that a search found near its site, from starts that were built by rule or proposed by learned potentials. It's named as it was built, and its bonds show what it became. Only a few of the added and near atoms have a hole. Most near ones were picked for a bond to an added atom or for the largest change of their potential in our DFT code, so they aren't typical. The Fermi level sets its charge. Its own images are removed by that model too, with the static permittivity and a charge that is fitted to the far atoms' levels. Each binding energy is calculated as a difference from the same line in a gas, and put on an absolute scale by the measured W 4f₇/₂ at 37.92 eV in W(CO)₆ (as given in Chen, Lawrence Berkeley Laboratory preprint LBL-11443, 1980). A shift uses no measured value. Against measurements, this study's HSE06 values (r²SCAN's at metals) were off on average by 0.32 eV (28.4%) in 55 shifts of atoms at interfaces or defects (with the right sign in 50 of the 51 of 0.3 eV or more), 0.33 eV (12.1%) in 16 shifts between layers (with the right sign in 16 of the 16 of 0.3 eV or more) and 0.42 eV (42% of a typical shift of 1 eV) in 38 lines counted from another element's or from a metal's Fermi level. Our marks are 25% with nine right signs in ten for each of the first two groups, and 0.5 eV for the third. By those, the first misses. Without GeO₂'s values, whose miss led us to change Ge's PAW file, the first group was 0.29 eV (26.6%) off, and the first misses. 49 more measured values have no calculated one. A measured peak's assignment to a bonding is itself often inferred, and some were measured on another shell, as Ga's and Ge's 3d. Of the shifts in the first two groups, W's 3 were 0.08 eV (22%) off, too small. As a test of the frozen core, HSE06's shifts between gas molecules were set against all-electron ΔSCF in PySCF: W 4f was, in one shift, 0.20 eV (5%) too large. Each value is one atom's, in one small model, and atoms of one bonding differ by a few tenths of an eV in a glass. The core is frozen but for the hole."], "members": [{"member": "interstitial H, 0.9 Å outside the electrode's outer plane at interface 2: W11, bonded to the added H, with bonds to six W, two O and one H", "r²SCAN": 0.16, "LAK": 0.17, "PBEsol": 0.15}, {"member": "interstitial O, in the electrode's outer plane at interface 2: W7, bonded to the added O, with bonds to four O and three W", "r²SCAN": 0.8, "LAK": 0.85, "PBEsol": 0.73}], "agreement": {"margin": 0.1, "all methods": {"on_each_member's_sign": {"agree": 2, "disagree": 0}, "on_each_pair's_order": {"agree": 1, "disagree": 0}}, "LAK against r²SCAN": {"on_each_member's_sign": {"agree": 2, "disagree": 0}, "on_each_pair's_order": {"agree": 1, "disagree": 0}, "mean_difference": 0.03, "mean_absolute_difference_as_percent_of_the_mean_size": 6.2, "mean_absolute_difference_in_changes_between_members_as_percent_of_their_mean_size": 6.2}, "PBEsol against r²SCAN": {"on_each_member's_sign": {"agree": 2, "disagree": 0}, "on_each_pair's_order": {"agree": 1, "disagree": 0}, "mean_difference": -0.04, "mean_absolute_difference_as_percent_of_the_mean_size": 8.3, "mean_absolute_difference_in_changes_between_members_as_percent_of_their_mean_size": 9.4}}}]}